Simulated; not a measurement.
{"formula": "Bi2Sn2O7", "space_group": "Fd-3m", "property": "electronic permittivity and Born charges", "method": {"name": "HSE06 perturbation theory, with the ions held, on the structure from r²SCAN", "program": "dft", "known_error": "In our tests of HSE06 on 19 crystals without moments, the electronic permittivity was typically 2% from the measured one, and at worst 35% too low."}, "notes": ["The indices and the reflectance, at normal incidence, hold well below the gap and above the vibrations, and the polarisability is by Clausius and Mossotti's relation.", "Tensors have x along a and y in the plane of a and b, and a Born tensor is that of the atom at its site's listed position, with a row for each direction of the field. An element's sites are numbered in the structure's order.", "The values leave out spin–orbit coupling.", "The remaining notes are on the crystal's structure and ground state.", "A real form can lie above another if it is made at high pressure or temperature. DFT can also misrank two forms, as r²SCAN puts rutile above anatase, and hcp Co above bcc.", "With spin–orbit coupling a gap in r²SCAN is usually too narrow, so it needn't be nearer the real one than the gap without."], "caution": "Some of these results are doubtful; see the notes after them.", "structure": {"origin_choice": 2, "cell": {"a": 10.625}, "sites": [["Bi", "16c", 0, 0, 0], ["Sn", "16d", 0.5, 0.5, 0.5], ["O", "8a", 0.125, 0.125, 0.125], ["O", "48f", 0.4191, 0.125, 0.125]], "relaxed_in": "r²SCAN", "starting_structure": "a calculated one from the Materials Project"}, "values": {"electronic_permittivity": 5.11, "refractive_index": 2.26, "principal_refractive_indices": [2.26, 2.26, 2.26], "birefringence": 0.0, "reflectance_below_the_gap": 0.149, "electronic_polarisability_Å3_per_formula_unit": 20.7, "electronic_permittivity_tensor": [[5.11, 0, 0], [0, 5.11, 0], [0, 0, 5.11]], "born_charges_e": [{"site": "Bi", "mean": 4.94, "tensor": [[4.94, 0.36, 0.36], [0.36, 4.94, 0.36], [0.36, 0.36, 4.94]]}, {"site": "Sn", "mean": 4.35, "tensor": [[4.35, -0.53, -0.53], [-0.53, 4.35, -0.53], [-0.53, -0.53, 4.35]]}, {"site": "O1", "mean": -3.28}, {"site": "O2", "mean": -2.55, "tensor": [[-2.58, 0, 0], [0, -2.53, -0.05], [0, -0.05, -2.53]]}]}, "ground_state": {"method": "r²SCAN", "program": "dft", "energy_above_hull_meV_per_atom": 22, "magnetic_order": "none"}, "notes_on_the_results": {"notes": ["The structure's stability wasn't tested in HSE06. In r²SCAN a vibration at Γ is imaginary, at 77i cm⁻¹.", "The remaining notes are on the crystal's structure and ground state.", "The crystal lies 22 meV per atom above another structure of this formula, one from OQMD in space group Cc.", "Without spin–orbit coupling, a wide gap in r²SCAN of an oxide of Bi is typically within about 10% of the measured edge of absorption."]}, "run_times": {"this_property": ["HSE06 single point (22 atoms, 2×2×2 k-mesh): 18 s on 16 vCPUs (AMD EPYC).", "HSE06 DFPT permittivity and Born charges with their ground state (22 atoms, 2×2×2 k-mesh, 4×4×4 k-mesh for the field's response in a reduced basis, 2×2×2 k-mesh for the exact exchange in that response): 19 min on 16 vCPUs (Intel Xeon).", "Together these used 5.1 vCPU-hours."]}}